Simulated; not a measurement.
{"formula": "GaBr2", "space_group": "Pnna", "property": "Bader charges", "method": {"name": "r²SCAN+rVV10, with Bader's analysis of the density", "program": "our DFT code", "known_error": "In our tests on over 100 crystals, our DFT code's and VASP's mean charges of an element differed by 0.01 e in the median, and by about 0.3 e at most, in perchlorates, where our DFT code's match a calculation with all the electrons."}, "notes": ["Sites are numbered by element in the order of the structure's list, and are given only where an element's atoms differ by 0.05 e or more.", "A Bader charge is not an oxidation state: in a salt it's usually smaller, and in an alloy it also counts how the atoms share the space.", "Our own script averages the atoms' charges, and gives any maximum of the density on a bond between two like atoms of a non-metal or metalloid to those atoms.", "The remaining notes are on the crystal's structure and ground state.", "The gap of a halide in r²SCAN+rVV10 is typically 25 to 35% too narrow, by our tests."], "caution": "The crystal's structure or ground state is in some doubt; see the notes after the results.", "structure": {"cell": {"a": 7.51, "b": 9.819, "c": 9.962}, "sites": [["Ga", "4c", 0.25, 0, 0.1808], ["Ga", "4d", 0.6422, 0.25, 0.25], ["Br", "8e", 0.0013, 0.0458, 0.3153], ["Br", "8e", 0.1635, 0.6859, 0.4512]], "relaxed_in": "r²SCAN+rVV10", "starting_structure": "a calculated one from the Materials Project"}, "values": {"mean_charges_e": {"Ga": 1.06, "Br": -0.53}, "charges_of_unlike_sites_e": {"Ga1": 1.41, "Ga2": 0.71}, "mean_basin_volumes_Å3": {"Ga": 18.3, "Br": 36.7}}, "ground_state": {"method": "r²SCAN+rVV10", "program": "our DFT code", "energy_above_hull_meV_per_atom": 21, "magnetic_order": "none"}, "notes_on_the_results": {"notes": ["The remaining notes are on the crystal's structure and ground state.", "The crystal lies 21 meV per atom above another structure of this formula, one from Alexandria in space group C2/m."]}, "run_times": {"this_property": ["Our DFT code, r²SCAN+rVV10 single point with Bader charges (24 atoms, 54 k-points): 22 s on 16 vCPUs (AMD EPYC)."]}}